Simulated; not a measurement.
{"formula": "Cs2Cu2P6O18·8H2O", "space_group": "P-1", "property": "effective masses", "method": {"name": "r²SCAN without spin–orbit coupling or phonons, as the bare bands' conductivity masses, averaged over each edge's carriers at 300 K", "program": "The DFT code and BoltzTraP2 26.3.1", "known_error": "We have no test on magnets or on bands as narrow as its electrons' and holes', whose masses depend strongly on the functional, and whose real carriers often hop as small polarons."}, "notes": ["A carrier's mass is the harmonic mean over directions.", "The distance to the next band is the least at one k-point, among the states within 0.1 eV of the edge.", "A density-of-states mass is that of one band with both spins which would hold as many carriers.", "The moments are held in their order, which a real crystal may have lost at 300 K. Another order, even of nearly the same energy, can halve or double a heavy mass.", "Values are capped at 50 mₑ. A heavier mass is only rough, and the interpolation's noise can make it far too light.", "Coordinates of k are in the reciprocal axes of the conventional cell.", "The remaining notes are on the crystal's structure and ground state.", "r²SCAN can choose the wrong magnetic order, or give one to a crystal that really has none."], "caution": "Some of these results are doubtful; see the notes after them.", "structure": {"cell": {"a": 7.557, "b": 8.606, "c": 9.801, "alpha": 101.9, "beta": 91.07, "gamma": 106.34}, "sites": [["Cs", "2i", 0.2251, 0.4139, 0.8293], ["Cu", "1a", 0, 0, 0], ["Cu", "1h", 0.5, 0.5, 0.5], ["H", "2i", 0.0342, 0.9021, 0.7453], ["H", "2i", 0.1147, 1.0027, 0.2408], ["H", "2i", 0.1641, 0.7779, 0.0378], ["H", "2i", 0.1781, 0.3106, 0.4586], ["H", "2i", 0.2558, 0.8808, 0.9248], ["H", "2i", 0.3094, 0.197, 0.4369], ["H", "2i", 0.3211, 0.3085, 0.1411], ["H", "2i", 0.3959, 0.1622, 0.0744], ["P", "2i", 0.2216, 0.7264, 0.5543], ["P", "2i", 0.3019, 0.6511, 0.2589], ["P", "2i", 0.4908, 1.0016, 0.2827], ["O", "2i", 0.0091, 0.0023, 0.7999], ["O", "2i", 0.0443, 0.721, 0.6188], ["O", "2i", 0.1386, 0.8371, 0.967], ["O", "2i", 0.1812, 0.6938, 0.3886], ["O", "2i", 0.1875, 0.6401, 0.1302], ["O", "2i", 0.2947, 0.3001, 0.4968], ["O", "2i", 0.3116, 0.2238, 0.0559], ["O", "2i", 0.3116, 0.0312, 0.3235], ["O", "2i", 0.3307, 0.6179, 0.5918], ["O", "2i", 0.3544, 0.9138, 0.5884], ["O", "2i", 0.3743, 0.5111, 0.2735], ["O", "2i", 0.4395, 0.9534, 0.8487], ["O", "2i", 0.4801, 0.8126, 0.2829]], "relaxed_in": "r²SCAN", "starting_structure": "a measured one from the Crystallography Open Database"}, "values": {"electron_mass_mₑ": 11, "electron_masses_by_direction_mₑ": {"along a": 3.7, "at 5° from the normal to the ac plane": "over 50", "at 5° from c": "over 50"}, "electron_density_of_states_mass_mₑ": 6.2, "effective_density_of_conduction_states_at_300_K_per_cm3": 3.8e+20, "conduction_bottom_at": "zone-boundary point k = (0.5, −0.5, 0)", "distance_to_the_next_conduction_band_of_its_spin_eV": 0.02, "distance_to_the_conduction_bottom_of_the_other_spin_eV": 3.1, "hole_mass_mₑ": "over 50", "hole_masses_by_direction_mₑ": {"at 15° from the normal to the bc plane": "over 50", "at 3° from [011]": "over 50", "at 16° from [01−1]": "over 50"}, "hole_density_of_states_mass_mₑ": 11, "effective_density_of_valence_states_at_300_K_per_cm3": 9.3e+20, "valence_top_at": "zone-boundary point k = (0.5, −0.5, 0)", "distance_to_the_next_valence_band_of_its_spin_eV": 0.12, "distance_to_the_valence_top_of_the_other_spin_eV": 0.56}, "ground_state": {"method": "r²SCAN", "program": "dft", "energy_above_hull_meV_per_atom": 28, "magnetic_order": "ferromagnetic", "kind_of_order_is_decided_in_this_method": false}, "notes_on_the_results": {"notes": ["Electrons, whose edge lies at the zone-boundary point k = (0.5, −0.5, 0): 3.68 mₑ along a, 230 at 5° from the normal to the ac plane and 540 at 5° from c, with a harmonic mean of 10.8. Their density-of-states mass, that of one band with both spins which would hold as many carriers as all their valleys do, is 6.16 mₑ. At the edge's own wavevector, the next band of its spin lies 0.13 eV higher. Among the states within 0.1 eV of the edge, that vertical distance falls to about 0.02 eV. The other spin's edge lies about 3.10 eV higher.", "Holes, whose edge lies at the zone-boundary point k = (0.5, −0.5, 0): 67 mₑ at 15° from the normal to the bc plane, 200 at 3° from [011] and 680 at 16° from [01−1], with a harmonic mean of 140. Their density-of-states mass, that of one band with both spins which would hold as many carriers as all their valleys do, is 11.1 mₑ. At the edge's own wavevector, the next band of its spin lies 0.17 eV lower. Among the states within 0.1 eV of the edge, that vertical distance falls to about 0.12 eV. The other spin's edge lies about 0.56 eV lower.", "The gap of these bands, 1.64 eV, is well under HSE06's, 4.61, but HSE06 can overstate the gaps of such compounds, so either may be the nearer.", "The remaining notes are on the crystal's structure and ground state.", "The magnetic order is undecided, since the lowest states are too close to rank with confidence.", "The gap depends on the order: in r²SCAN and on the same k-points, another state, with opposed spins and no net moment, has a gap that is 0.07 eV wider.", "Without a U, the gap in r²SCAN of a compound with moments on an open d shell can be several times too narrow."]}, "run_times": {"this_property": ["r²SCAN single point with band energies, 4 runs (52 atoms, 72 k-points, spin-polarised): from 73 s (bands at 58 k-points) to 3.0 min (bands at 320 k-points) on 16 vCPUs (AMD EPYC), summing to 8.7 min.", "BoltzTraP2, band interpolation and Boltzmann transport (52 atoms, 4 bands, 181 irreducible k-points): 4 s on 4 vCPUs (AMD EPYC).", "Together these used 2.3 vCPU-hours."]}}